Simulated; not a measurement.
{"formula": "Pb3Ga3Ge2SbO14", "space_group": "P321", "property": "elastic stiffness", "method": {"name": "r²SCAN, from the stresses under strains of about 1% with the atoms relaxed, at 0 K", "program": "dft", "known_error": "In our tests of r²SCAN on semiconductors and insulators without moments, the bulk modulus was typically 6% from the measured one (167 crystals), and the shear modulus 4%, mostly too high (57)."}, "notes": ["The constants are the independent ones, in Voigt's notation, with x along a and y in the plane of a and b.", "The first three moduli are a polycrystal's, as Hill's means of Reuss's and Voigt's bounds, and they give the sound speeds and the Debye temperature. The hydrostatic bulk modulus is a single crystal's, in the limit of zero pressure. The minimum conductivity is Cahill's estimate of what vibrations alone would carry in the same solid fully disordered, at high temperature, and isn't the crystal's.", "An elastically stable crystal can still have unstable vibrations.", "The values leave out spin–orbit coupling.", "The remaining notes are on the crystal's structure and ground state.", "The gap in r²SCAN is typically 20 to 30% too narrow, by our tests.", "With spin–orbit coupling a gap in r²SCAN is usually too narrow, so it needn't be nearer the real one than the gap without."], "values": {"bulk_modulus_GPa": 98.1, "shear_modulus_GPa": 40.6, "young_modulus_GPa": 107, "poisson_ratio": 0.32, "elastically_stable": true, "elastic_constants_GPa": {"C11": 141, "C12": 70.7, "C13": 70.9, "C33": 180, "C44": 43.8, "C14": -5.6}, "density_g_per_cm3": 6.9, "hydrostatic_bulk_modulus_GPa": 97.5, "bulk_modulus_bounds_GPa": [97.5, 98.7], "shear_modulus_bounds_GPa": [39.9, 41.3], "universal_anisotropy_index": 0.19, "bulk_over_shear_modulus": 2.42, "young_moduli_along_x_y_z_GPa": [96.0, 96.0, 133], "longitudinal_sound_speed_km_per_s": 4.7, "transverse_sound_speed_km_per_s": 2.43, "mean_sound_speed_km_per_s": 2.72, "debye_temperature_K": 337, "minimum_lattice_thermal_conductivity_W_per_m_K": 0.92}, "structure": {"cell": {"a": 8.465, "c": 5.126}, "sites": [["Pb", "3e", 0.4207, 0, 0], ["Ga", "3f", 0.7523, 0, 0.5], ["Ge", "2d", "1/3", "2/3", 0.4758], ["Sb", "1a", 0, 0, 0], ["O", "2d", "1/3", "2/3", 0.8114], ["O", "6g", 0.0903, 0.2164, 0.7692], ["O", "6g", 0.1655, 0.7041, 0.3308]], "relaxed_in": "r²SCAN", "starting_structure": "a calculated one from the Materials Cloud three-dimensional crystals database, as copied in the data set Massive Atomic Diversity"}, "ground_state": {"method": "r²SCAN", "program": "dft", "energy_above_hull_meV_per_atom": 0, "magnetic_order": "none"}, "run_times": {"this_property": ["r²SCAN relaxation in a fixed cell for the elastic constants, 5 runs (23 atoms, 72 k-points): from 12 s (1 step) to 51 s (9 steps) on 16 vCPUs (AMD EPYC), summing to 3.0 min."]}}